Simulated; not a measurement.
{"formula": "La3IrPd2Sn3", "space_group": "P-62m", "property": "electric field gradients and quadrupole couplings", "method": {"name": "r²SCAN", "program": "our DFT code", "known_error": "These runs use's own PAW data, which differ from the ground state's."}, "notes": ["The gradients are for atoms at rest. Vzz is the tensor's principal value of largest size. A coupling is the size of eQVzz/h, for the isotope's tabulated quadrupole moment Q (Stone, IAEA, INDC(NDS)-0833, 2021).", "Spin–orbit coupling is left out, which can move the gradients at and beside Ir and Sn. In our tests it moved some heavy elements' by next to nothing, and Bi's in Bi₂Se₃ by over half."], "caution": "Some of these results are doubtful; see the notes after them.", "values": {"sites": {"La": {"Vzz_1e21_V_per_m2": 7.04, "asymmetry": 0.14, "isotope": "139La", "quadrupole_coupling_size_MHz": 35.0, "highest_NQR_line_MHz": 7.49}, "Ir": {"Vzz_1e21_V_per_m2": 3.31, "asymmetry": 0.0, "Vzz_axis": "along c", "isotope": "191Ir", "quadrupole_coupling_size_MHz": 65.4, "highest_NQR_line_MHz": 32.7}, "Pd": {"Vzz_1e21_V_per_m2": 19.8, "asymmetry": 0.0, "isotope": "105Pd", "quadrupole_coupling_size_MHz": 315, "highest_NQR_line_MHz": 94.6}, "Sn": {"Vzz_1e21_V_per_m2": 8.7, "asymmetry": 0.59}}}, "structure": {"cell": {"a": 7.672, "c": 4.19}, "sites": [["La", "3f", 0.4106, 0, 0], ["Ir", "1a", 0, 0, 0], ["Pd", "2d", "1/3", "2/3", 0.5], ["Sn", "3g", 0.7558, 0, 0.5]], "relaxed_in": "r²SCAN", "starting_structure": "a calculated one from the Open Quantum Materials Database"}, "ground_state": {"method": "r²SCAN", "program": "our DFT code", "energy_above_hull_meV_per_atom": 0, "magnetic_order": "none"}, "notes_on_the_results": {"notes": ["By Löwdin's projections in our DFT code, Ir's d orbitals hold 8.10 electrons, and dxy + dx²−y² − (dxz + dyz)/2 − dz² is +0.14, with z along the axis of Vzz. These counts move charge from anions to cations, so they compare only between sites with like neighbours, and to about 0.03 electron. A positive imbalance makes Vzz more positive, but uneven p orbitals, which aren't counted, often outweigh it.", "The gradient at Pd is what is left of large parts that cancel. In our repeats of gradients over 0.3 × 10²¹ V/m² that passed our other checks, our DFT code's and VASP's sizes differed by over a quarter at 3 of 36 sites of Pd.", "The gradient at Ir is less sure than the known error says.", "At La, Pd and Sn, a coarser mesh of k-points may change the gradient by up to a quarter, or by 0.04 × 10²¹ V/m² where it is small."]}, "run_times": {"this_property": ["Our DFT code, r²SCAN single point with electric field gradients (9 atoms, 2,420 k-points): 2.5 min on 4 vCPUs (Intel Xeon).", "Our DFT code, r²SCAN single point with electric field gradients on a coarser k-mesh as a check (9 atoms, 1,215 k-points): 3.0 min on 4 vCPUs (Intel Xeon).", "Our DFT code, r²SCAN single point (9 atoms, 588 k-points): 51 s on 4 vCPUs (AMD EPYC).", "Together these used 25 vCPU-minutes."]}}